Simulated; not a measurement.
{"formula": "La2FeCoSi2", "space_group": "P-4m2", "property": "relaxed structure and formation energy", "method": {"name": "r²SCAN", "program": "dft", "known_error": "On magnetic metals in our tests, it missed measured formation enthalpies by 0.08 eV per atom and volumes by 2% on average. Its competing phases and elements may have used one too. Put on one zero, their energies agreed within 0.13 meV per atom in nine of ten, but about one magnetic run in fifty ended in another state."}, "notes": ["A learned potential took the relaxation's first steps, and DFT finished it. No distortion of lower symmetry was looked for, except any that an order of spins or orbitals brings, so the crystal may be unstable against one.", "The hull is built from a list of measured and predicted phases of these elements, in the same method. Most of those were relaxed by a learned potential and then loosely by DFT, which in a few left the potential's cell as it was.", "In our tests the cohesive energies of 22 transition metals missed by 0.4 eV per atom on average, and a compound carries its elements' errors in proportion.", "The states at the Fermi level are averaged over about 0.1 eV.", "Our list of phases has no other structure of this formula, so none was compared.", "r²SCAN puts the magnetic metals Cr, Fe and Co too low in energy beside many of their compounds, so one that has been made can seem unstable, most of all where that element is among its competing phases. In our tests, the formation energies of CoSb, Co₂P, Zr₂Co, HfCo₂, FeGe, FeSi and Cr₃Si lay about 0.1 to 0.2 eV per atom above measured ones, but those of Pt's alloys with Cr or Fe (CrPt₃, FePt, FePt₃ and Fe₃Pt) lay about as far below.", "r²SCAN can give a metal moments that are too large, or that the real one lacks, and can choose the wrong order."], "caution": "Some of these results are doubtful; see the notes after them.", "values": {"formation_energy_eV_per_atom": -0.553, "energy_above_hull_meV_per_atom": 59, "cohesive_energy_eV_per_atom": 4.98, "band_gap_eV": 0.0, "states_at_fermi_level_per_eV_per_atom": 0.46, "unenhanced_sommerfeld_coefficient_mJ_per_K2_per_mol_of_atoms": 1.07, "density_g_per_cm3": 6.15, "volume_Å3_per_atom": 20.18, "magnetic_order": "ferrimagnetic", "kind_of_order_is_decided_in_this_method": false, "net_moment_μB_per_formula_unit": 0.28, "dimensions_of_bonding": 3, "is_polar": false, "nearest_neighbours_Å": {"Co–Si": 2.34, "Fe–Si": 2.34, "La–Fe": 3.03}, "neighbours": {"La": "2 Fe at 3.03 Å, 2 Co at 3.03 Å, 6 Si (4 at 3.08, 1 at 3.40 and 1 at 3.89 Å) and 8 La (4 at 4.02 and 4 at 4.08 Å)", "Fe": "4 Si at 2.34 Å, 4 Co at 2.88 Å and 4 La at 3.03 Å", "Co": "4 Si at 2.34 Å, 4 Fe at 2.88 Å and 4 La at 3.03 Å", "Si": "2 Fe at 2.34 Å, 2 Co at 2.34 Å, 6 La (4 at 3.08, 1 at 3.40 and 1 at 3.89 Å) and 4 Si at 3.69 Å"}, "lowest_mixture_of_other_formulas": [{"formula": "LaSi", "space_group": "Cmcm", "share_of_atoms": 0.667, "formation_energy_eV_per_atom": -0.809, "structure_is_from": "the Materials Project"}, {"formula": "FeCo", "space_group": "Pm-3m", "share_of_atoms": 0.333, "formation_energy_eV_per_atom": -0.219, "structure_is_from": "the Materials Project"}], "energy_above_that_mixture_meV_per_atom": 59}, "structure": {"cell": {"a": 4.076, "c": 7.288}, "sites": [["La", "2g", 0, 0.5, 0.3077], ["Fe", "1a", 0, 0, 0], ["Co", "1b", 0.5, 0.5, 0], ["Si", "2g", 0, 0.5, 0.8418]], "relaxed_in": "r²SCAN", "before_relaxation": {"source": "a calculated one from the Open Quantum Materials Database", "space_group": "P-4m2", "cell": {"a": 4.033, "c": 7.16}, "sites": [["La", "2g", 0, 0.5, 0.316], ["Fe", "1a", 0, 0, 0], ["Co", "1b", 0.5, 0.5, 0], ["Si", "2g", 0, 0.5, 0.8373]]}}, "notes_on_the_results": {"notes": ["Another order lies about as low in the rougher runs, and the net moment is small, so the kind of order isn't decided.", "The formation energy is relative to double hcp La, ferromagnetic bcc Fe, ferromagnetic fcc Co (lower in r²SCAN than its usual form) and diamond Si.", "The relaxed crystal is itself among the listed phases, one from OQMD."]}, "run_times": {"relaxation_and_ground_state": ["The learned potential PET-OMat, first guess at the structure, which DFT may not use (6 atoms): 13 s on 4 vCPUs (AMD EPYC).", "r²SCAN single point, 2 runs (spin-polarised): 91 s (6 atoms, 72 k-points) and 3.3 min (12 atoms, 196 k-points, light settings) on 4 vCPUs (AMD EPYC).", "r²SCAN single point (24 atoms, 144 k-points, spin-polarised, light settings): 10 min on 16 vCPUs (AMD EPYC).", "r²SCAN relaxation, 3 runs (spin-polarised): from 17 s (6 atoms, 384 k-points, 6 steps) to 35 s (12 atoms, 200 k-points, 7 steps) on 16 vCPUs (AMD EPYC), summing to 70 s.", "r²SCAN relaxation (6 atoms, 300 k-points, 6 steps): 24 s on 4 vCPUs (AMD EPYC).", "r²SCAN single point, 18 runs: from 13 s (6 atoms, 384 k-points, light settings) to 52 s (6 atoms, 720 k-points, spin-polarised) on 4 vCPUs (AMD EPYC), summing to 8.9 min.", "r²SCAN single point, 8 runs (spin-polarised): from 14 s (12 atoms, 200 k-points, light settings) to 38 s (12 atoms, 192 k-points, light settings) on 16 vCPUs (AMD EPYC), summing to 3.1 min.", "r²SCAN relaxation, 3 runs (spin-polarised): from 2.5 min (12 atoms, 168 k-points, 7 steps) to 3.8 min (6 atoms, 294 k-points, 9 steps) on 16 vCPUs (AMD EPYC), summing to 9.1 min.", "r²SCAN relaxation, with its SCF unconverged (6 atoms, 294 k-points, spin-polarised, 1 step): 89 s on 16 vCPUs (AMD EPYC).", "r²SCAN single point with band energies (6 atoms, 720 k-points, bands at 186 k-points, spin-polarised): 22 s on 16 vCPUs (AMD EPYC).", "Together these used 7.8 vCPU-hours."]}}